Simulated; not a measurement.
{"formula": "C7H15NO4", "space_group": "P2_1", "property": "electric field gradients and quadrupole couplings", "method": {"name": "r²SCAN+rVV10", "program": "dft", "known_error": "In our tests on 74 crystals, 83 quadrupole couplings of various elements lay typically 10% from the measured ones, and within 25% four times in five, though small ones can be far off."}, "notes": ["The gradients are for atoms at rest. Vzz is the tensor's principal value of largest size. A coupling is the size of eQVzz/h, for the isotope's tabulated quadrupole moment Q (Stone, IAEA, INDC(NDS)-0833, 2021). A site's number counts its element's sites in the structure's order.", "Our tests had no ²H, and no ¹⁴N in a molecule. Where water or a CH₃, NH₃ or NH₄ group turns, a measured coupling is an average, and can be far smaller.", "The remaining notes are on the crystal's structure and ground state.", "In a crystal of molecules, the gap in r²SCAN+rVV10 was typically 35 to 45% narrower than by G₀W₀ in our tests."], "caution": "Some of these results are doubtful; see the notes after them.", "values": {"sites": {"C1": {"Vzz_1e21_V_per_m2": 4.48, "asymmetry": 0.03}, "C2": {"Vzz_1e21_V_per_m2": 3.86, "asymmetry": 0.23}, "C3": {"Vzz_1e21_V_per_m2": 3.51, "asymmetry": 0.11}, "C4": {"Vzz_1e21_V_per_m2": 2.84, "asymmetry": 0.61}, "C5": {"Vzz_1e21_V_per_m2": 4.2, "asymmetry": 0.04}, "C6": {"Vzz_1e21_V_per_m2": -1.05, "asymmetry": 0.94}, "C7": {"Vzz_1e21_V_per_m2": 4.06, "asymmetry": 0.25}, "H1": {"Vzz_1e21_V_per_m2": 3.0, "asymmetry": 0.19, "isotope": "2H", "quadrupole_coupling_size_MHz": 0.207, "highest_NQR_line_MHz": 0.165}, "H2": {"Vzz_1e21_V_per_m2": 2.73, "asymmetry": 0.11, "isotope": "2H", "quadrupole_coupling_size_MHz": 0.188, "highest_NQR_line_MHz": 0.146}, "H3": {"Vzz_1e21_V_per_m2": 2.76, "asymmetry": 0.08, "isotope": "2H", "quadrupole_coupling_size_MHz": 0.191, "highest_NQR_line_MHz": 0.147}, "H4": {"Vzz_1e21_V_per_m2": 2.63, "asymmetry": 0.07, "isotope": "2H", "quadrupole_coupling_size_MHz": 0.182, "highest_NQR_line_MHz": 0.14}, "H5": {"Vzz_1e21_V_per_m2": 2.79, "asymmetry": 0.08, "isotope": "2H", "quadrupole_coupling_size_MHz": 0.193, "highest_NQR_line_MHz": 0.149}, "H6": {"Vzz_1e21_V_per_m2": 2.45, "asymmetry": 0.08, "isotope": "2H", "quadrupole_coupling_size_MHz": 0.17, "highest_NQR_line_MHz": 0.131}, "H7": {"Vzz_1e21_V_per_m2": 2.64, "asymmetry": 0.05, "isotope": "2H", "quadrupole_coupling_size_MHz": 0.183, "highest_NQR_line_MHz": 0.139}, "H8": {"Vzz_1e21_V_per_m2": 2.67, "asymmetry": 0.08, "isotope": "2H", "quadrupole_coupling_size_MHz": 0.184, "highest_NQR_line_MHz": 0.142}, "H9": {"Vzz_1e21_V_per_m2": 2.64, "asymmetry": 0.11, "isotope": "2H", "quadrupole_coupling_size_MHz": 0.182, "highest_NQR_line_MHz": 0.142}, "H10": {"Vzz_1e21_V_per_m2": 2.67, "asymmetry": 0.03, "isotope": "2H", "quadrupole_coupling_size_MHz": 0.184, "highest_NQR_line_MHz": 0.14}, "H11": {"Vzz_1e21_V_per_m2": 3.88, "asymmetry": 0.11, "isotope": "2H", "quadrupole_coupling_size_MHz": 0.268, "highest_NQR_line_MHz": 0.209}, "H12": {"Vzz_1e21_V_per_m2": 2.62, "asymmetry": 0.06, "isotope": "2H", "quadrupole_coupling_size_MHz": 0.181, "highest_NQR_line_MHz": 0.139}, "H13": {"Vzz_1e21_V_per_m2": 2.64, "asymmetry": 0.06, "isotope": "2H", "quadrupole_coupling_size_MHz": 0.182, "highest_NQR_line_MHz": 0.14}, "H14": {"Vzz_1e21_V_per_m2": 3.28, "asymmetry": 0.14, "isotope": "2H", "quadrupole_coupling_size_MHz": 0.227, "highest_NQR_line_MHz": 0.178}, "H15": {"Vzz_1e21_V_per_m2": 2.77, "asymmetry": 0.03, "isotope": "2H", "quadrupole_coupling_size_MHz": 0.191, "highest_NQR_line_MHz": 0.145}, "O1": {"Vzz_1e21_V_per_m2": -16.4, "asymmetry": 0.99, "isotope": "17O", "quadrupole_coupling_size_MHz": 10.1, "highest_NQR_line_MHz": 2.68}, "O2": {"Vzz_1e21_V_per_m2": -11.0, "asymmetry": 0.79, "isotope": "17O", "quadrupole_coupling_size_MHz": 6.83, "highest_NQR_line_MHz": 1.87}, "O3": {"Vzz_1e21_V_per_m2": -13.9, "asymmetry": 0.38, "isotope": "17O", "quadrupole_coupling_size_MHz": 8.59, "highest_NQR_line_MHz": 2.51}, "O4": {"Vzz_1e21_V_per_m2": -13.3, "asymmetry": 0.86, "isotope": "17O", "quadrupole_coupling_size_MHz": 8.25, "highest_NQR_line_MHz": 2.23}, "N": {"Vzz_1e21_V_per_m2": 0.31, "asymmetry": 0.57, "Vzz_axis": "at 71° to its shortest bond (to C)", "isotope": "14N", "quadrupole_coupling_size_MHz": 0.152, "highest_NQR_line_MHz": 0.136}}}, "structure": {"cell": {"a": 5.966, "b": 7.05, "c": 9.842, "beta": 105.64}, "sites": [["C", "2a", 0.0173, 0, 0.2238], ["C", "2a", 0.1152, 0.3451, 0.2849], ["C", "2a", 0.1278, 0.9239, 0.7813], ["C", "2a", 0.1745, 0.3069, 0.4437], ["C", "2a", 0.2041, 0.1905, 0.0774], ["C", "2a", 0.374, 0.1584, 0.4694], ["C", "2a", 0.4122, 0.1207, 0.3248], ["H", "2a", 0.0285, 0.1822, 0.5749], ["H", "2a", -0.0107, 0.9898, 0.3281], ["H", "2a", 0.0315, 0.2097, 0.0062], ["H", "2a", 0.1024, 0.8727, 0.2], ["H", "2a", 0.1462, 0.5274, 0.8542], ["H", "2a", 0.2374, 0.4503, 0.2644], ["H", "2a", 0.2334, 0.4394, 0.4998], ["H", "2a", 0.285, 0.064, 0.0482], ["H", "2a", 0.314, 0.3139, 0.0778], ["H", "2a", 0.3187, 0.0309, 0.5145], ["H", "2a", 0.3641, 0.732, 0.056], ["H", "2a", 0.4599, 0.9761, 0.3049], ["H", "2a", 0.4634, 0.7193, 0.6996], ["H", "2a", 0.4509, 0.1516, 0.813], ["H", "2a", 0.4665, 0.7101, 0.457], ["O", "2a", 0.0257, 0.7403, 0.5197], ["O", "2a", 0.1631, 0.084, 0.7331], ["O", "2a", 0.2686, 0.8349, 0.8761], ["O", "2a", 0.3859, 0.6929, 0.1533], ["N", "2a", 0.1794, 0.1628, 0.2225]], "relaxed_in": "r²SCAN+rVV10", "starting_structure": "a measured one from the Crystallography Open Database"}, "ground_state": {"method": "r²SCAN+rVV10", "program": "dft", "energy_above_hull_meV_per_atom": 137, "magnetic_order": "none"}, "notes_on_the_results": {"notes": ["By Löwdin's projections, N's p orbital along the axis of Vzz holds 1.22 electrons, and the two across it 1.23 each on average. These counts move charge from anions to cations, so they compare only between sites with like neighbours, and to about 0.03 electron. In our tests an imbalance of under 0.2 electron followed the gradient poorly.", "Where the asymmetry is near 1, Vzz's sign and axis say little."]}, "run_times": {"this_property": ["r²SCAN+rVV10 single point with electric field gradients (54 atoms, 108 k-points): 19 s on 16 vCPUs (AMD EPYC).", "r²SCAN+rVV10 single point (54 atoms, 108 k-points): 30 s on 16 vCPUs (AMD EPYC).", "Together these used 13 vCPU-minutes."]}}